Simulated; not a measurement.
{"formula": "Mg2AuAlSe4", "space_group": "I-42m", "property": "Seebeck coefficient against doping and temperature", "of": {"carriers": "electrons"}, "method": {"name": "Boltzmann equation at a constant relaxation time, on r²SCAN's bands with spin–orbit coupling and without rVV10", "program": "The DFT code and BoltzTraP2 26.3.1", "known_error": "In our only tests with gaps over 1 eV in r²SCAN, on three oxides and TiCoSb, whose gaps reach 2.2 eV, it fell short of all 14 measured coefficients, typically by a third."}, "notes": ["BoltzTraP2 interpolated the bands from 143 k-points that symmetry leaves distinct, and misses further points near the edges by about 2 meV.", "Each mass is that of one parabolic band with as many electrons and the same conductivity or Seebeck coefficient.", "The values without an axis are for grains of all orientations side by side.", "While one sign of carrier conducts, the coefficient depends on how the relaxation time changes with energy, and not on its length. The second set of values has scattering in proportion to the density of states, which in doped crystals missed measurements by more, nearly always falling short, and sometimes had the wrong sign.", "The highest power factor is sought among the dopings of 10¹⁷ to 10²¹ per cm³ that give the coefficient the carriers' own sign, and leave the Fermi level within 0.5 eV of the gap.", "Doping only moves the Fermi level in the static crystal's bands, which is crude at 10²¹ per cm³. Phonon drag and polarons are left out, and whether the crystal can be so doped or so heated isn't calculated.", "The remaining notes are on the crystal's structure and ground state.", "The gap in r²SCAN+rVV10 is typically 20 to 30% too narrow, by our tests."], "caution": "Some of these results are doubtful; see the notes after them.", "structure": {"cell": {"a": 5.92, "c": 11.374}, "sites": [["Mg", "4d", 0, 0.5, 0.25], ["Au", "2a", 0, 0, 0], ["Al", "2b", 0, 0, 0.5], ["Se", "8i", 0.2324, 0.2324, 0.3783]], "relaxed_in": "r²SCAN+rVV10", "starting_structure": "a calculated one from the Alexandria database"}, "values": {"net_doping_per_cm3": [1e+18, 1e+19, 1e+20, 1e+21], "seebeck_coefficient_microvolt_per_K": {"300 K": [-274, -107, -28, null], "600 K": [-365, -180, -57, null], "900 K": [-420, -230, -84, null]}, "seebeck_coefficient_with_scattering_by_density_of_states_microvolt_per_K": {"300 K": [-225, -71, -10, null], "600 K": [-311, -131, -22, null], "900 K": [-362, -174, -37, null]}, "seebeck_coefficient_by_axis_microvolt_per_K": {"a": {"300 K": [-274, -107, -28, null], "600 K": [-365, -180, -57, null], "900 K": [-421, -230, -84, null]}, "c": {"300 K": [-274, -107, -28, null], "600 K": [-364, -179, -56, null], "900 K": [-420, -229, -83, null]}}, "conductivity_over_relaxation_time_1e18_per_ohm_m_s": {"300 K": [0.15, 1.4, 11, null], "600 K": [0.14, 1.4, 11, null], "900 K": [0.13, 1.3, 11, null]}, "conductivity_over_relaxation_time_by_axis_1e18_per_ohm_m_s": {"a": {"300 K": [0.16, 1.5, 12, null], "600 K": [0.15, 1.4, 11, null], "900 K": [0.14, 1.3, 11, null]}, "c": {"300 K": [0.14, 1.3, 10, null], "600 K": [0.13, 1.3, 10, null], "900 K": [0.12, 1.2, 9.8, null]}}, "fermi_level_above_the_conduction_band_bottom_eV": {"300 K": [-0.01, 0.08, 0.37, null], "600 K": [-0.09, 0.06, 0.36, null], "900 K": [-0.18, 0.01, 0.35, null]}, "conductivity_mass_in_electron_masses": {"300 K": [0.19, 0.2, 0.25, null], "600 K": [0.2, 0.21, 0.26, null], "900 K": [0.21, 0.22, 0.26, null]}, "seebeck_mass_in_electron_masses": {"300 K": [0.18, 0.18, 0.2, null], "600 K": [0.18, 0.19, 0.21, null], "900 K": [0.19, 0.19, 0.21, null]}, "highest_power_factor_over_relaxation_time_1e10_W_per_m_K2_s": {"300 K": 1.7, "600 K": 4.6, "900 K": 8.3}, "doping_at_that_power_factor_per_cm3": {"300 K": 7e+18, "600 K": 2e+19, "900 K": 4e+19}, "seebeck_coefficient_at_that_power_factor_microvolt_per_K": {"300 K": -133, "600 K": -133, "900 K": -137}, "gap_of_these_bands_eV": 1.64}, "ground_state": {"method": "r²SCAN+rVV10", "program": "dft", "energy_above_hull_meV_per_atom": 74, "magnetic_order": "none"}, "notes_on_the_results": {"notes": ["The bands have a gap of 1.64 eV, against a gap of 1.72 eV without spin–orbit coupling.", "Within 0.3 eV of their bottom, the conduction bands have minima at Γ (one valley).", "A null Seebeck coefficient at one doping is where the Fermi level would lie over 0.5 eV beyond the gap, which wasn't calculated."]}, "run_times": {"this_property": ["r²SCAN single point, 2 runs (8 atoms): 11 s (75 k-points) and 15 s (200 k-points) on 4 vCPUs (AMD EPYC).", "r²SCAN single point with band energies, 2 runs (8 atoms, 75 k-points): 12 s (bands at 10 k-points) and 19 s (bands at 50 k-points) on 4 vCPUs (AMD EPYC).", "r²SCAN+SOC single point with band energies, 3 runs (8 atoms, 75 k-points): from 7 s (bands at 27 k-points) to 55 s (bands at 134 k-points) on 16 vCPUs, summing to 74 s.", "r²SCAN+SOC single point with band energies (8 atoms, 75 k-points, bands at 3 k-points): 30 s on 4 vCPUs (Intel Xeon).", "BoltzTraP2, band interpolation and Boltzmann transport (8 atoms, 10 bands, 143 irreducible k-points): 7 s on 4 vCPUs (AMD EPYC).", "BoltzTraP2, band interpolation and search for valleys (8 atoms, 10 bands, 143 irreducible k-points): 6 s on 4 vCPUs (AMD EPYC).", "Together these used 26 vCPU-minutes."]}}